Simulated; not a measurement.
{"formula": "Ni8As", "space_group": "I4/mmm", "property": "magnetic ground state among collinear orders", "method": {"name": "r²SCAN", "program": "dft", "known_error": "On metals of V to Ni other than oxides and halides in our tests, it told rightly whether a magnet has a net moment or is an antiferromagnet in 82 of 96, made strong magnets' net moments 14% too large on average, and gave moments to 13 of 22 that have no magnetic order. Its competing phases and elements may have used any of our builds. Put on one zero, their energies agreed within 0.13 meV per atom in nine of ten, but about one magnetic run in fifty ended in another state."}, "notes": ["The moments are spins alone, and a site's is that within a sphere whose radius is about 0.4 of its atom's shortest bond.", "A label such as Ni1 counts that element's sites, in the structure's order.", "Moments that are too large can reverse the polarisation's sign, as they do in iron.", "In our tests r²SCAN made most magnetic metals' net moments too large, a few by over half. A weak moment can be several times too large, and even a large one may not be real."], "caution": "Some of these results are doubtful; see the notes after them.", "values": {"magnetic_order": "ferromagnetic", "kind_of_order_is_decided_in_this_method": true, "net_moment_μB_per_formula_unit": 4.09, "magnetisation_T": 0.49, "site_moments_μB": {"Ni1": 0.49, "Ni2": 0.64}, "spin_polarisation_at_fermi_level_percent": -55, "list_of_orders": [{"order": "parallel spins", "energy_meV_per_magnetic_atom": 0}, {"order": "spins opposed in all of the Ni2–Ni2 pairs at 2.44 Å, half of the Ni1–Ni2 pairs at 2.47 Å, half of the Ni2–Ni2 pairs at 2.47 Å, none of the bridged Ni1–Ni1 pairs at 2.48 Å and none of the Ni2–Ni2 pairs at 3.52 Å (0.2 to 0.5 μB on Ni)", "energy_meV_per_magnetic_atom": 28}, {"order": "spins opposed in none of the Ni2–Ni2 pairs at 2.44 Å, all of the Ni1–Ni2 pairs at 2.47 Å, all of the Ni2–Ni2 pairs at 2.47 Å, none of the bridged Ni1–Ni1 pairs at 2.48 Å and none of the Ni2–Ni2 pairs at 3.52 Å (0.3 μB on Ni)", "energy_meV_per_magnetic_atom": 29}]}, "structure": {"cell": {"a": 7.414, "c": 3.539}, "sites": [["Ni", "8h", 0.3328, 0.3328, 0], ["Ni", "8i", 0.3353, 0, 0], ["As", "2a", 0, 0, 0]], "relaxed_in": "r²SCAN", "starting_structure": "a calculated one from the Alexandria database"}, "ground_state": {"method": "r²SCAN", "program": "dft", "energy_above_hull_meV_per_atom": 46}, "notes_on_the_results": {"notes": ["By their coarse meshes of k-points, the list's energies can be several meV off.", "The polarisation is averaged over about 0.1 eV, and is negative since it favours the minority spin.", "This is the lowest state found from 11 collinear starts. The list's distances and energies, per Ni, are from rougher runs with fewer k-points, on the structure relaxed from parallel spins. With the two compared states relaxed and with the full k-points, the best other state lies 28 meV per Ni higher. The list leaves out further states, from +31 up."]}}